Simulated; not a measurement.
{"formula": "La6CoNi2", "space_group": "P2_1/c", "property": "magnetic ground state among collinear orders", "method": {"name": "r²SCAN", "program": "dft", "known_error": "On metals of V to Ni other than oxides and halides in our tests, it told rightly whether a magnet has a net moment or is an antiferromagnet in 82 of 96, made strong magnets' net moments 14% too large on average, and gave moments to 13 of 22 that have no magnetic order. Its competing phases and elements may have used any of our builds. Put on one zero, their energies agreed within 0.13 meV per atom in nine of ten, but about one magnetic run in fifty ended in another state."}, "notes": ["r²SCAN puts the magnetic metals Cr, Fe and Co too low in energy beside many of their compounds, so one that has been made can seem unstable, most of all where that element is among its competing phases."], "structure": {"cell": {"a": 6.766, "b": 7.267, "c": 12.271, "beta": 120.55}, "sites": [["La", "4e", 0.0929, 0.0581, 0.2505], ["La", "4e", 0.2639, 0.6837, 0.0856], ["La", "4e", 0.3806, 0.1759, 0.0683], ["Co", "2a", 0, 0, 0], ["Ni", "4e", 0.3234, 0.107, 0.7753]], "relaxed_in": "r²SCAN", "starting_structure": "a calculated one from the Alexandria database"}, "values": {"magnetic_order": "none", "kind_of_order_is_decided_in_this_method": true, "net_moment_μB_per_formula_unit": 0.0}, "ground_state": {"method": "r²SCAN", "program": "dft", "energy_above_hull_meV_per_atom": 57}, "notes_on_the_results": {"notes": ["No lower state came from starting with parallel or opposed spins."]}}